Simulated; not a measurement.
{"reaction": "SnH3(OMe) → SnH3 + OMe", "what": "Loss of OMe from trihydrido(methoxo)tin as a radical, in the gas", "ligands": {"OMe": "methoxo"}, "about": "Each species is calculated as one uncharged molecule in vacuum, in its lowest form found, whatever its form in a real solid, liquid or vapour. Molecules are chosen to fill series, and some have never been made.", "series": ["Loss of OMe from MH3(OMe) as a radical, in the gas", "Loss of X from SnH3X as a radical, in the gas", "Loss of OMe from Sn(OMe)Z3 as a radical, in the gas"], "method": {"program": "The DFT code, in Gaussian basis sets, with all electrons and scalar relativity (X2C).", "structures": "Shapes, conformers and spins were searched with the learned potential OrbMol-v2. The lowest few of each spin were then relaxed in PBE0-D3(BJ), which also gave the harmonic vibrations. That used x2c-TZVPPall on C and H, and the energies' basis on other atoms.", "energies": "Single points on those structures, each with a search for lower electronic states, in x2c-TZVPPall (quadruple zeta from K on) with added diffuse functions, and with no counterpoise correction. Open shells are unrestricted, and so is a singlet where that lowers it. Each species has the spin that is lowest in ωB97M-V, which is the main method. ωB97M(2) is a double hybrid.", "CCSD(T)": "On restricted Hartree–Fock orbitals, in x2c-TZVPPall, plus MP2's change on going to x2c-QZVPPall with added diffuse functions. Hf to Hg instead have cc-pwCVTZ-PP and cc-pwCVQZ-PP, with core potentials. The valence is correlated, with any shells just under it, and the rest is frozen. It isn't extrapolated to a complete basis.", "thermal_terms": "An ideal gas at 1 bar, of rigid rotors with PBE0-D3(BJ)'s unscaled harmonic vibrations. The entropy of modes under about 100 cm⁻¹ is damped by Grimme's formula. Only one conformer counts, so entropies and free energies of floppy molecules are rough. All the methods share these terms, and the spin–orbit shift.", "charges_and_bond_orders": "Intrinsic charges and spin populations come from the DFT code's own form of intrinsic atomic orbitals, and bond orders are Wiberg–Mayer indices in similar orbitals.", "spin_orbit_coupling": "Its shift is that of self-consistent two-component PBE0, in a triple-zeta basis with spin–orbit core potentials on heavy atoms. A light degenerate radical has its first-order lowering instead, and a free F, Cl or Br atom has its hydride's shift plus that lowering (an atom's from the DFT code's built-in PBE atom)."}, "check_against_measurements": "This reaction counts as unchecked, as the check had too few cases like it. On 36 measured main-group bond enthalpies (nearly all to H, halogens or alkyls, and none of them to Ga or In), ωB97M-V is off by a mean of 10 kJ/mol (3.1%), and passes the marks that were set beforehand.", "check_of_the_search": "Of 139 random reactions that were searched again, with 2.5 times the effort and other random starts, 0 of 263 species and 2 of 32 saddles came out over 4 kJ/mol lower. The largest fall in a barrier was 41 kJ/mol (13%). The reaction enthalpies moved by a mean of 0.1 kJ/mol (0.04%). That leaves out 1 whose repeat hadn't ended.", "products_less_reactants": {"enthalpy_at_298_K_kJ_per_mol": {"ωB97M-V": 314.4, "PBE0-D3(BJ)": 300.2, "r²SCAN-D4": 295.6, "ωB97M(2)": 324.8, "CCSD(T)": 325.9}, "agreement": "The 5 values agree on its sign. They span 30 kJ/mol, or 10% of ωB97M-V's.", "its_parts_kJ_per_mol": {"ωB97M-V electronic energy": 331.2, "spin–orbit shift": -1.2, "PBE0-D3(BJ) zero-point energy": -19.5, "heating to 298 K": 3.9}, "PBE0-D3(BJ)_entropy_at_298_K_J_per_mol_K": 151, "ωB97M-V_Gibbs_energy_at_1_bar_kJ_per_mol": {"298 K": 269, "500 K": 238, "700 K": 207}, "D3(BJ)_dispersion's_part_of_PBE0's_value_kJ_per_mol": 5.7}, "the_broken_bond_in_PBE0-D3(BJ)": {"ligand": "OMe", "distances_Å": {"Sn–O": 1.97}, "bond_order": 0.72, "relaxed_force_constant_N_per_m": 316, "ligand's_intrinsic_charge_e": -0.5, "ligand's_Bader_charge_e": -0.65, "electronic_energy_to_part_the_unrelaxed_fragments_kJ_per_mol": 323, "their_relaxation_afterwards_kJ_per_mol": {"the rest": -2, "the ligand": -5}}, "ceilings_on_the_rate": {"method": "A rough ceiling, as no path was searched: the equilibrium constant, times the rate at which the two products would rejoin if every collision of hard spheres 5 Å across did so, and at most kT/h. A barrier to rejoining, a change of spin or the need to line up makes the real rate lower, perhaps by powers of ten. It's the forward rate alone, in the high-pressure limit, so a small molecule at a reactor's pressure can be far slower, and a surface far faster. The rates aren't checked against measurements, and an error of 10 kJ/mol changes one 8-fold at 300 °C. The methods share their entropies, whose error can be tenfold too, and isn't in the spread.", "200 °C": {"log10_of_the_rate_per_s": {"ωB97M-V": -16.8, "PBE0-D3(BJ)": -15.3, "r²SCAN-D4": -14.8, "ωB97M(2)": -18.0, "CCSD(T)": -18.1}, "spread_across_methods_in_powers_of_ten": 3.3, "in_ωB97M-V": {"set_by": "the products' parting", "ΔH_kJ_per_mol": 314, "log10_of_the_prefactor_of_exp(−ΔH/RT)_per_s": 17.8}}, "300 °C": {"log10_of_the_rate_per_s": {"ωB97M-V": -10.8, "PBE0-D3(BJ)": -9.5, "r²SCAN-D4": -9.1, "ωB97M(2)": -11.8, "CCSD(T)": -11.9}, "spread_across_methods_in_powers_of_ten": 2.8, "in_ωB97M-V": {"set_by": "the products' parting", "ΔH_kJ_per_mol": 313, "log10_of_the_prefactor_of_exp(−ΔH/RT)_per_s": 17.7}}, "400 °C": {"log10_of_the_rate_per_s": {"ωB97M-V": -6.6, "PBE0-D3(BJ)": -5.5, "r²SCAN-D4": -5.1, "ωB97M(2)": -7.4, "CCSD(T)": -7.5}, "spread_across_methods_in_powers_of_ten": 2.3, "in_ωB97M-V": {"set_by": "the products' parting", "ΔH_kJ_per_mol": 312, "log10_of_the_prefactor_of_exp(−ΔH/RT)_per_s": 17.7}}}, "species": [{"species": "SnH3(OMe)", "name": "trihydrido(methoxo)tin", "formula": "CH6OSn", "spin": "singlet", "starts_relaxed": {"by the learned potential": 16, "by DFT, until clearly higher": 1}, "in_PBE0-D3(BJ)": {"bonds_to_the_centre": [{"ligand": "H", "count": 2, "distances_Å": {"Sn–H": 1.711}, "bond_order": 0.92, "relaxed_force_constant_N_per_m": 218, "ligand's_intrinsic_charge_e": -0.16}, {"ligand": "H", "count": 1, "distances_Å": {"Sn–H": 1.7}, "bond_order": 0.95, "relaxed_force_constant_N_per_m": 228, "ligand's_intrinsic_charge_e": -0.13}, {"ligand": "OMe", "count": 1, "distances_Å": {"Sn–O": 1.97}, "bond_order": 0.72, "relaxed_force_constant_N_per_m": 316, "ligand's_intrinsic_charge_e": -0.5}], "angles_degrees": {"H–Sn–H": [111, 113], "H–Sn–O": [104, 107]}, "centre's_charge_e": {"intrinsic": 0.95, "Bader": 1.67}, "dipole_moment_D": 1.41, "highest_filled_level_eV": -7.53, "orbital_gap_eV": 6.99, "zero_point_energy_kJ_per_mol": 161.1, "entropy_at_298_K_J_per_mol_K": 322, "strongest_harmonic_infrared_bands_[cm⁻¹,km/mol]": [[496, 90], [686, 158], [1121, 182], [1932, 260], [1978, 125]], "atoms_Å": "Sn 0.000 0.000 0.000; H 0.342 1.123 1.245; H -1.119 -1.195 0.457; H -0.416 0.801 -1.454; C 2.803 -0.313 -0.750; O 1.656 -1.011 -0.343; H 3.135 0.423 -0.004; H 2.659 0.215 -1.703; H 3.614 -1.033 -0.889"}}, {"species": "SnH3", "name": "tin trihydride", "formula": "H3Sn", "spin": "doublet", "⟨S²⟩_in_ωB97M-V": 0.751, "starts_relaxed": {"by the learned potential": 16, "by DFT, until clearly higher": 3}, "in_PBE0-D3(BJ)": {"bonds_to_the_centre": [{"ligand": "H", "count": 3, "distances_Å": {"Sn–H": 1.716}, "bond_order": 0.96, "relaxed_force_constant_N_per_m": 209, "ligand's_intrinsic_charge_e": -0.13}], "angles_degrees": {"H–Sn–H": [110]}, "centre's_charge_e": {"intrinsic": 0.38, "Bader": 1.01}, "centre's_intrinsic_spin_population": 0.93, "dipole_moment_D": 0.27, "highest_filled_level_eV": -6.13, "orbital_gap_eV": 3.09, "zero_point_energy_kJ_per_mol": 46.1, "entropy_at_298_K_J_per_mol_K": 240, "strongest_harmonic_infrared_bands_[cm⁻¹,km/mol]": [[632, 93], [697, 132], [1870, 29], [1907, 440]], "atoms_Å": "Sn 0.000 0.000 0.000; H 1.246 -0.914 -0.747; H 0.474 1.646 0.113; H -0.314 -0.622 1.568"}}, {"species": "OMe", "name": "methoxyl radical", "formula": "CH3O", "smiles": "C[O]", "spin": "doublet", "⟨S²⟩_in_ωB97M-V": 0.754}], "run_times": ["search over shapes, conformers and spins, with the learned potential OrbMol-v2, 3 runs (4 to 9 atoms): 16 to 26 s each on 4 vCPUs (AMD EPYC).", "PBE0-D3(BJ) relaxations and vibrations, in the DFT code, 3 runs (4 to 9 atoms): 26 to 99 s each on 4 vCPUs (AMD EPYC).", "single points in four functionals, with PBE0's charges and bond orders, in the DFT code, 3 runs (4 to 9 atoms): 15 to 63 s each on 4 vCPUs (AMD EPYC).", "PBE0 single points without and with spin–orbit coupling, in the DFT code, 3 runs (4 to 9 atoms): 5 to 9 s each on 4 vCPUs (AMD EPYC).", "CCSD(T) in a triple-zeta basis, and MP2 in a quadruple-zeta one, in the DFT code (9 atoms): 19 s on 8 vCPUs (AMD EPYC).", "CCSD(T) in a triple-zeta basis, and MP2 in a quadruple-zeta one, in the DFT code, 2 runs (4 to 5 atoms): 10 to 16 s each on 4 vCPUs (AMD EPYC).", "PBE0-D3(BJ) single points of the two unrelaxed fragments, in the DFT code (4 atoms): 8 s on 4 vCPUs (AMD EPYC)."]}